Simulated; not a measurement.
{"formula": "HfSnS3", "space_group": "Pnma", "property": "point defect", "of": {"defect": "Hf on Sn's site"}, "method": {"name": "HSE06 supercell at one k-point, with the atoms held where r²SCAN+rVV10 left them after a search in PBEsol, and corrected for its size", "program": "VASP 6.6.1, with our DFT code for the band gap and the permittivities, and pydefect 0.10.1 for the correction"}, "notes": ["Charges from +2 to −2 were calculated, in a supercell of 60 atoms whose images lie 9.9 Å apart. There, at one mean-value k-point, away from Γ, VASP relaxed 20 defect structures with PBEsol, and then, with r²SCAN+rVV10, the best at each charge that the defect held. A relaxation stops, often at its first step in the second functional, once it is predicted to gain under 4 meV more in the first or 8 meV in the second, and that gain is counted. One that runs out of steps may have up to 50 meV left. The size correction (after Kumagai and Oba) uses a static permittivity of 15 to 28 by axis.", "Where Hf has a partly filled d or f shell, its levels are less sure, since its structures and spins come from semilocal functionals, and a hybrid too can misplace such a shell.", "Only the nearest neighbours are listed, so longer bonds may be left out.", "The remaining notes are on the crystal's structure and ground state.", "The gap in r²SCAN+rVV10 is typically 20 to 30% too narrow, by our tests."], "caution": "Some of these results are doubtful; see the notes after them.", "structure": {"cell": {"a": 9.232, "b": 3.694, "c": 13.888}, "sites": [["Hf", "4c", 0.1604, 0.25, 0.0498], ["Sn", "4c", 0.0439, 0.25, 0.6712], ["S", "4c", 0.0142, 0.25, 0.8933], ["S", "4c", 0.1723, 0.25, 0.4942], ["S", "4c", 0.2691, 0.25, 0.2158]], "relaxed_in": "r²SCAN+rVV10", "starting_structure": "a measured one from the Crystallography Open Database"}, "values": {"host_band_gap_eV": 1.67, "stable_charges": [2, 1, 0], "transition_levels": [{"charges": "+2/+1", "above_valence_band_eV": 1.25, "below_conduction_band_eV": 0.42}, {"charges": "+1/0", "above_valence_band_eV": null, "below_conduction_band_eV": null}]}, "ground_state": {"method": "r²SCAN+rVV10", "program": "our DFT code", "energy_above_hull_meV_per_atom": 0, "magnetic_order": "none"}, "notes_on_the_results": {"notes": ["VASP then ran HSE06 on five of the defect's structures and on the perfect cell, with the atoms held. Those are the states that were stable in r²SCAN or might become so, with any other spin that lay lowest in PBEsol but that neither of the two could hold, and the hybrid hasn't tested any other charge. The valence-band top is the perfect cell's highest level, moved by r²SCAN's step from its k-point to the true top, and the gap of 1.7 eV is HSE06's by our DFT code. These values leave out spin–orbit coupling, which hardly changes the ground state's gap.", "A carrier that is widely spread in r²SCAN isn't shown to be localised in the hybrid. In so small a cell its exchange with itself and the size correction then make its level too deep, so that isn't settled.", "As the Fermi level rises through the gap, the defect's charge goes from +2 to +1, then 0. (+2/+1) lies 1.25 eV above the valence-band top and 0.42 eV below the conduction-band bottom. (+1/0) isn't settled, and came out 1.43 eV above the valence-band top and 0.24 eV below the conduction-band bottom. No negative state was found to be stable in the gap (though the crossing (0/−1) lies only 0.11 eV inside the conduction band).", "Counting from the valence-band top, the study from r²SCAN+rVV10's energies, in the same gap, has (+2/+1) at 1.25 eV; (+1/0) not settled. That study's energy at a charge of +1 isn't plain r²SCAN's, whose self-interaction tends to spread a carrier. The trapped electron's energy is taken from its orbital, as calculated in the same structure without that carrier. Not all of that study's levels are settled.", "At a charge of +2, it has 5 S at 2.37 to 2.60 Å, where Sn had 4 S at 2.60 to 3.10 Å (of which 1 S is now 4.30 Å away), and lies 1.2 Å off the site, and 2 S atoms have moved 0.8 Å towards the defect's site. At a charge of +1, with one unpaired electron and 81% of the atoms' spin on four Hf, it has 5 S at 2.37 to 2.58 Å, where Sn had 4 S at 2.60 to 3.10 Å (of which 1 S is now 4.35 Å away), and lies 1.3 Å off the site, and 2 S atoms have moved 0.9 Å towards the defect's site. At a charge of 0, it has 5 S at 2.38 to 2.56 Å, where Sn had 4 S at 2.60 to 3.10 Å (of which 1 S is now 4.40 Å away), and lies 1.3 Å off the site, and 2 S atoms have moved 0.9 Å towards the defect's site.", "With self-interaction taken out, the study in r²SCAN traps an electron 0.42 eV from the conduction-band bottom, at a charge of +1. Methods can differ by half an eV or more on such a carrier, even on one structure."], "on_the_method": {"known_error": "This sort of defect wasn't checked systematically, but donors' levels deeper than 0.1 eV were 0.3 eV from measured ones on average, and anion vacancies' 0.5 eV."}}, "run_times": {"this_property": ["Our DFT code, r²SCAN single point, 2 runs (20 atoms): 7 s (20 k-points) and 30 s (84 k-points) on 4 vCPUs (AMD EPYC).", "Our DFT code, r²SCAN single point with band energies, 2 runs (20 atoms, 20 k-points): 11 s (bands at 20 k-points) and 14 s (bands at 92 k-points) on 16 vCPUs (AMD EPYC).", "Our DFT code, HSE06 single point with band energies (20 atoms, 32 k-points, bands at 4 k-points): 3.8 min on 32 vCPUs (AMD EPYC).", "Our DFT code, r²SCAN single point with band energies (20 atoms, 48 k-points, bands at 4 k-points): 32 s on 4 vCPUs (AMD EPYC).", "Our DFT code, r²SCAN DFPT Γ-point phonons, permittivity and Born charges with their ground state (20 atoms, 60 k-points, further k-points of its own for the field's response): 3.5 min on 16 vCPUs (AMD EPYC).", "pydefect, finite-size charge corrections, 24 runs: 2 to 3 s each on 4 vCPUs, summing to 51 s.", "Its runs, timed or not, include those on the perfect crystal, and the semilocal search for the defect's structures."]}}